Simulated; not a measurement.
{"formula": "LiScP2O7", "space_group": "P2_1", "property": "Seebeck coefficient against doping and temperature", "of": {"carriers": "holes"}, "method": {"name": "Boltzmann equation at a constant relaxation time, on r²SCAN's bands with spin–orbit coupling", "program": "The DFT code and BoltzTraP2 26.3.1", "known_error": "In our only tests with gaps over 1 eV in r²SCAN, on three oxides and TiCoSb, whose gaps reach 2.2 eV, it fell short of all 14 measured coefficients, typically by a third. Our checks add no k-points between the lines that a note describes, so a value can occasionally be off by several times what they show, above all where many bands cross near an edge, as in a supercell."}, "notes": ["Each mass is that of one parabolic band with as many holes and the same conductivity or Seebeck coefficient.", "The values without an axis are for grains of all orientations side by side. In so low a symmetry the axes are the conductivity's principal ones, which are found anew at each doping and temperature.", "While one sign of carrier conducts, the coefficient depends on how the relaxation time changes with energy, and not on its length. The second set of values has scattering in proportion to the density of states, which in doped crystals missed measurements by more, nearly always falling short, and sometimes had the wrong sign.", "Doping only moves the Fermi level in the static crystal's bands, which is crude at 10²¹ per cm³. Phonon drag and polarons are left out, and whether the crystal can be so doped or so heated isn't calculated.", "The remaining notes are on the crystal's structure and ground state.", "The gap in r²SCAN is typically 20 to 30% too narrow, by our tests."], "caution": "Some of these results are doubtful; see the notes after them.", "structure": {"cell": {"a": 4.942, "b": 8.392, "c": 7.066, "beta": 109.56}, "sites": [["Li", "2a", 0.1831, 0, 0.1604], ["Sc", "2a", 0.2142, 0.3543, 0.2321], ["P", "2a", 0.2086, 0.0684, 0.5782], ["P", "2a", 0.4044, 0.676, 0.0325], ["O", "2a", 0.0523, 0.5301, 0.3657], ["O", "2a", 0.1377, 0.1522, 0.3765], ["O", "2a", 0.2025, 0.8185, 0.992], ["O", "2a", 0.2419, 0.5192, 0.0145], ["O", "2a", 0.3988, 0.1974, 0.7364], ["O", "2a", 0.3914, 0.9221, 0.5838], ["O", "2a", 0.3966, 0.1762, 0.0912]], "relaxed_in": "r²SCAN", "starting_structure": "a measured one from the Crystallography Open Database"}, "values": {"net_doping_per_cm3": [1e+18, 1e+19, 1e+20, 1e+21], "seebeck_coefficient_microvolt_per_K": {"300 K": [784, 586, 388, 190], "600 K": [814, 616, 417, 214], "900 K": [827, 628, 430, 227]}, "seebeck_coefficient_with_scattering_by_density_of_states_microvolt_per_K": {"300 K": [765, 567, 370, 186], "600 K": [812, 614, 415, 214], "900 K": [825, 627, 428, 226]}, "seebeck_coefficient_by_axis_microvolt_per_K": {"best conducting": {"300 K": [790, 592, 394, 194], "600 K": [813, 615, 416, 212], "900 K": [822, 623, 424, 221]}, "second": {"300 K": [756, 557, 360, 169], "600 K": [811, 612, 414, 215], "900 K": [840, 641, 443, null]}, "third": {"300 K": [null, null, null, null], "600 K": [null, null, null, null], "900 K": [null, null, null, null]}}, "conductivity_over_relaxation_time_1e18_per_ohm_m_s": {"300 K": [0.0034, 0.034, 0.34, 3.2], "600 K": [0.0026, 0.026, 0.26, 2.5], "900 K": [0.002, 0.02, 0.2, 1.9]}, "conductivity_over_relaxation_time_by_axis_1e18_per_ohm_m_s": {"best conducting": {"300 K": [0.0083, 0.083, 0.82, 8.1], "600 K": [0.0065, 0.065, 0.64, 6.2], "900 K": [0.0049, 0.049, 0.49, 4.6]}, "second": {"300 K": [0.0011, 0.011, 0.11, 0.92], "600 K": [0.00074, 0.0074, 0.074, 0.69], "900 K": [0.00058, 0.0058, 0.058, 0.55]}, "third": {"300 K": [null, null, null, null], "600 K": [null, null, null, null], "900 K": [null, null, null, null]}}, "fermi_level_below_the_valence_band_top_eV": {"300 K": [-0.18, -0.12, -0.06, 0.01], "600 K": [-0.4, -0.28, -0.16, -0.04], "900 K": [-0.64, -0.46, -0.28, -0.09]}, "conductivity_mass_in_electron_masses": {"300 K": [8.3, 8.3, 8.3, 8.7], "600 K": [11, 11, 11, 11], "900 K": [14, 14, 14, 15]}, "seebeck_mass_in_electron_masses": {"300 K": [9.5, 9.5, 9.4, 8.8], "600 K": [6.0, 6.0, 5.9, 5.4], "900 K": [4.4, 4.4, 4.4, 4.0]}, "highest_power_factor_over_relaxation_time_1e10_W_per_m_K2_s": {"300 K": 12, "600 K": 11, "900 K": 9.8}, "doping_at_that_power_factor_per_cm3": {"300 K": 1e+21, "600 K": 1e+21, "900 K": 1e+21}, "seebeck_coefficient_at_that_power_factor_microvolt_per_K": {"300 K": 190, "600 K": 214, "900 K": 227}, "gap_of_these_bands_eV": 5.54}, "ground_state": {"method": "r²SCAN", "program": "dft", "energy_above_hull_meV_per_atom": 0, "magnetic_order": "none"}, "notes_on_the_results": {"notes": ["The holes are so heavy that they may hop rather than move in bands, which the calculation assumes.", "The bands have a gap of 5.54 eV, against a gap of 5.54 eV without spin–orbit coupling.", "Within 0.3 eV of their top, the valence bands have maxima at the zone-boundary point k = (0, 0, 0.5) (one valley), at the zone-boundary point k = (0, 0.5, 0.5) (one valley, 0.03 eV lower) and at the zone-boundary point k = (0.5, 0, 0) (one valley, 0.21 eV lower). Here k is in the reciprocal axes of the conventional cell. Valleys with a barrier of under 15 meV between them count as one. Where two bands cross, the interpolation can make the crossing look like a valley.", "The sums count the calculated bands' states within 1.2 eV of the band edges, with BoltzTraP2's limit on the Fermi function's argument (fd._FD_XMAX) set to 60. For the second set, our script finds the mean squared velocity at each energy in bins of 0.005 meV, on up to eight randomly shifted k-meshes.", "BoltzTraP2 interpolated the bands from 210 k-points that symmetry leaves distinct, and misses further points near the edges by about 1 meV. The crystal's lattice planes lie up to 8.4 Å apart, so each k-point near a band edge was put on a line of 12 across the zone, at right angles to those planes. As a check, the sums were repeated with lines of half as many, and with a Fourier series that is smoother from one line to the next, each time with other random shifts. That changes the given tables of Seebeck coefficients and conductivities by 2% or less, with a coefficient's size taken as at least 86 μV/K and at most 500. Any that it changes by over 5%, or doesn't give, is null, as is an axis's coefficient wherever its conductivity is. So is any mass or power factor that rests on one, or itself changes by over 10%, or whose best doping isn't settled.", "The highest power factor is sought among the dopings of 10¹⁷ to 10²¹ per cm³ that give the coefficient the carriers' own sign, and leave the Fermi level within 0.5 eV of the gap. At 300, 600 and 900 K it is still rising at one of those limits."]}, "run_times": {"this_property": ["r²SCAN+SOC single point with band energies, 2 runs (22 atoms, 40 k-points): 58 s (bands at 52 k-points) and 66 s (bands at 45 k-points) on 16 vCPUs (Intel Xeon).", "r²SCAN+SOC single point with band energies (22 atoms, 40 k-points, bands at 159 k-points): 9.9 min on 16 vCPUs (Intel Xeon).", "BoltzTraP2, band interpolation and Boltzmann transport, 3 runs (22 atoms, 34 bands): from 32 s (118 irreducible k-points) to 38 s (210 irreducible k-points) on 4 vCPUs (Intel Xeon), summing to 1.7 min.", "BoltzTraP2, band interpolation and search for valleys (22 atoms, 34 bands, 57 irreducible k-points): 2 s on 4 vCPUs (AMD EPYC).", "Together these used 3.3 vCPU-hours."]}}